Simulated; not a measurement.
{"formula": "Au3Bi5Sb", "space_group": "P31m", "property": "Mössbauer parameters", "of": {"nucleus": "197Au"}, "method": {"name": "r²SCAN+rVV10", "program": "dft", "known_error": "Those of linear gold(I) were 11 to 38% too small, and those of square-planar gold(III) up to 1.9 mm/s off, most of all where the measured one is near zero."}, "notes": ["Spin–orbit coupling is left out, which can move the gradients at and beside Au, Bi and Sb. In our tests it moved some heavy elements' by next to nothing, and Bi's in Bi₂Se₃ by over half.", "The line was fitted to shifts from −1.47 to +2.45 mm/s, so one outside that range may be further off."], "caution": "The crystal's structure or ground state is in some doubt; see the notes after the results.", "structure": {"cell": {"a": 7.365, "c": 5.249}, "sites": [["Au", "3c", 0.3264, 0, 0], ["Bi", "2b", "1/3", "2/3", 0.2683], ["Bi", "3c", 0.6614, 0, 0.7205], ["Sb", "1a", 0, 0, 0.2588]], "relaxed_in": "r²SCAN+rVV10", "starting_structure": "a calculated one, made by putting other elements into a structure from the Materials Project or the Crystallography Open Database and relaxing it with the learned potential PET-OMat"}, "values": {"sites": {"Au": {"isomer_shift_mm_per_s": null, "quadrupole_splitting_mm_per_s": 0.88, "Vzz_1e21_V_per_m2": 8.01, "asymmetry": 0.5, "Vzz_axis": "at 73° to its shortest bond (to Sb)"}}}, "ground_state": {"method": "r²SCAN+rVV10", "program": "dft", "energy_above_hull_meV_per_atom": 19, "magnetic_order": "none"}, "notes_on_the_results": {"notes": ["The parameters are for atoms at rest. Velocities are for the γ ray of 77.3 keV. The splitting has the sign of eQVzz, for the ground level's tabulated quadrupole moment Q of +547 mb (Stone, IAEA, INDC(NDS)-0833, 2021).", "At Au the isomer shift comes out as +3.32 mm/s.", "By Löwdin's projections in the DFT code, Au's d orbitals hold 9.59 electrons, and dxy + dx²−y² − (dxz + dyz)/2 − dz² is −0.03, with z along the axis of Vzz. These counts move charge from anions to cations, so they compare only between sites with like neighbours, and to about 0.03 electron. A positive imbalance makes Vzz more positive, but uneven p orbitals, which aren't counted, often outweigh it.", "The isomer shift is against a source in Pt, from the density at the nucleus by a straight line that is fitted to the measured shifts of 12 sites. It misses those by nearly a fifth of their range, so the shift isn't given as a value.", "The remaining notes are on the crystal's structure and ground state.", "The crystal's relaxation moved far from the starting structure."]}, "run_times": {"this_property": ["r²SCAN+rVV10 single point with electric field gradients (9 atoms, 1,936 k-points): 4.1 min on 4 vCPUs (Intel Xeon).", "r²SCAN+rVV10 single point with electric field gradients on a coarser k-mesh as a check (9 atoms, 768 k-points): 76 s on 4 vCPUs (Intel Xeon).", "r²SCAN+rVV10 single point (9 atoms, 490 k-points): 18 s on 16 vCPUs (AMD EPYC).", "Together these used 26 vCPU-minutes."]}}